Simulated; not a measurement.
{"series": "Ions by the loss of Cl from SiCl2(NMe2)ₙ, in the gas", "what_changes": "the number of NMe2 ligands, n", "about": "These values are gathered from the members' own records, and the series may have further members that aren't given here. A pair of members is compared in the methods that have both. The methods disagree on it if two put it in opposite orders, each by more than any stated margin, and it's otherwise too close to tell if one is within that margin. Signs are counted likewise. A percentage is null where the mean size is within the margin. Agreement between methods doesn't show that they're right.", "quantities": [{"quantity": "the threshold at 0 K of dissociative attachment, with the electron on what is lost, in eV", "methods_and_checks": ["A threshold is the least energy that an electron has to bring for the parts at rest, with no barrier or resonance calculated, and a negative one means that the step gives out energy. Single points in PySCF, in a triple-zeta basis with diffuse functions (quadruple zeta for CCSD(T)), on ωB97X-D3(BJ) structures, with a shared spin–orbit shift and, unless the value is vertical, zero-point energy. A member may never have been made. Each ion has the lowest form that any start reached. Other isomers weren't searched for, and may lie lower. Thresholds of attachment aren't checked against measurements."], "members": [{"member": "e⁻ + SiCl2 → SiCl + Cl⁻", "ωB97M-V": 0.96, "PBE0-D3(BJ)": 0.88, "r²SCAN-D4": 0.86, "B2GP-PLYP-D3(BJ)": 0.87, "CCSD(T)": 0.89}, {"member": "e⁻ + SiCl2(NMe2) → SiCl(NMe2) + Cl⁻", "ωB97M-V": -1.01, "PBE0-D3(BJ)": -0.69, "r²SCAN-D4": -0.62, "B2GP-PLYP-D3(BJ)": -0.84, "CCSD(T)": -0.92}, {"member": "e⁻ + SiCl2(NMe2)2 → SiCl(NMe2)2 + Cl⁻", "ωB97M-V": 1.44, "PBE0-D3(BJ)": 1.29, "r²SCAN-D4": 1.2, "B2GP-PLYP-D3(BJ)": 1.36, "CCSD(T)": 1.41}], "agreement": {"margin": 0.05, "all methods": {"on_each_member's_sign": {"agree": 3, "disagree": 0}, "on_each_pair's_order": {"agree": 3, "disagree": 0}}, "PBE0-D3(BJ) against ωB97M-V": {"on_each_member's_sign": {"agree": 3, "disagree": 0}, "on_each_pair's_order": {"agree": 3, "disagree": 0}, "mean_difference": 0.03, "mean_absolute_difference_as_percent_of_the_mean_size": 16.1, "mean_absolute_difference_in_changes_between_members_as_percent_of_their_mean_size": 19.2}, "r²SCAN-D4 against ωB97M-V": {"on_each_member's_sign": {"agree": 3, "disagree": 0}, "on_each_pair's_order": {"agree": 3, "disagree": 0}, "mean_difference": 0.0167, "mean_absolute_difference_as_percent_of_the_mean_size": 21.4, "mean_absolute_difference_in_changes_between_members_as_percent_of_their_mean_size": 25.7}, "B2GP-PLYP-D3(BJ) against ωB97M-V": {"on_each_member's_sign": {"agree": 3, "disagree": 0}, "on_each_pair's_order": {"agree": 3, "disagree": 0}, "mean_difference": 0.0, "mean_absolute_difference_as_percent_of_the_mean_size": 10.0, "mean_absolute_difference_in_changes_between_members_as_percent_of_their_mean_size": 10.6}, "CCSD(T) against ωB97M-V": {"on_each_member's_sign": {"agree": 3, "disagree": 0}, "on_each_pair's_order": {"agree": 3, "disagree": 0}, "mean_difference": -0.00333, "mean_absolute_difference_as_percent_of_the_mean_size": 5.6, "mean_absolute_difference_in_changes_between_members_as_percent_of_their_mean_size": 6.5}}}, {"quantity": "the threshold at 0 K of dissociative ionisation, in eV", "methods_and_checks": ["A threshold is the least energy that an electron has to bring for the parts at rest, with no barrier or resonance calculated, and a negative one means that the step gives out energy. Single points in PySCF, in a triple-zeta basis with diffuse functions (quadruple zeta for CCSD(T)), on ωB97X-D3(BJ) structures, with a shared spin–orbit shift and, unless the value is vertical, zero-point energy. A member may never have been made. Each ion has the lowest form that any start reached. Other isomers weren't searched for, and may lie lower. The check that follows covers only the members that are marked as within it. On 16 measured thresholds of dissociative ionisation (of halomethanes, three hydrides and three carbonyls), ωB97M-V is off by a mean of 0.25 eV (2.1%), which passes the limit of 3% that was set beforehand, as do its trends."], "members": [{"member": "e⁻ + SiCl2 → SiCl⁺ + Cl + 2 e⁻", "ωB97M-V": 11.66, "PBE0-D3(BJ)": 11.85, "r²SCAN-D4": 11.92, "B2GP-PLYP-D3(BJ)": 11.66, "CCSD(T)": 11.71}, {"member": "e⁻ + SiCl2(NMe2) → SiCl(NMe2)⁺ + Cl + 2 e⁻", "ωB97M-V": 11.22, "PBE0-D3(BJ)": 11.27, "r²SCAN-D4": 11.27, "B2GP-PLYP-D3(BJ)": 11.14, "CCSD(T)": 11.2}, {"member": "e⁻ + SiCl2(NMe2)2 → SiCl(NMe2)2⁺ + Cl + 2 e⁻", "ωB97M-V": 10.7, "PBE0-D3(BJ)": 10.68, "r²SCAN-D4": 10.67, "B2GP-PLYP-D3(BJ)": 10.58, "CCSD(T)": 10.66}], "agreement": {"margin": 0.05, "all methods": {"on_each_member's_sign": {"agree": 3, "disagree": 0}, "on_each_pair's_order": {"agree": 3, "disagree": 0}}, "PBE0-D3(BJ) against ωB97M-V": {"on_each_member's_sign": {"agree": 3, "disagree": 0}, "on_each_pair's_order": {"agree": 3, "disagree": 0}, "mean_difference": 0.0733, "mean_absolute_difference_as_percent_of_the_mean_size": 0.8, "mean_absolute_difference_in_changes_between_members_as_percent_of_their_mean_size": 21.9}, "r²SCAN-D4 against ωB97M-V": {"on_each_member's_sign": {"agree": 3, "disagree": 0}, "on_each_pair's_order": {"agree": 3, "disagree": 0}, "mean_difference": 0.0933, "mean_absolute_difference_as_percent_of_the_mean_size": 1.0, "mean_absolute_difference_in_changes_between_members_as_percent_of_their_mean_size": 30.2}, "B2GP-PLYP-D3(BJ) against ωB97M-V": {"on_each_member's_sign": {"agree": 3, "disagree": 0}, "on_each_pair's_order": {"agree": 3, "disagree": 0}, "mean_difference": -0.0667, "mean_absolute_difference_as_percent_of_the_mean_size": 0.6, "mean_absolute_difference_in_changes_between_members_as_percent_of_their_mean_size": 12.5}, "CCSD(T) against ωB97M-V": {"on_each_member's_sign": {"agree": 3, "disagree": 0}, "on_each_pair's_order": {"agree": 3, "disagree": 0}, "mean_difference": -0.00333, "mean_absolute_difference_as_percent_of_the_mean_size": 0.3, "mean_absolute_difference_in_changes_between_members_as_percent_of_their_mean_size": 9.4}}}, {"quantity": "the threshold at 0 K of dissociative attachment, with the electron on what remains, in eV", "methods_and_checks": ["A threshold is the least energy that an electron has to bring for the parts at rest, with no barrier or resonance calculated, and a negative one means that the step gives out energy. Single points in PySCF, in a triple-zeta basis with diffuse functions (quadruple zeta for CCSD(T)), on ωB97X-D3(BJ) structures, with a shared spin–orbit shift and, unless the value is vertical, zero-point energy. A member may never have been made. Each ion has the lowest form that any start reached. Other isomers weren't searched for, and may lie lower. Thresholds of attachment aren't checked against measurements."], "members": [{"member": "e⁻ + SiCl2 → SiCl⁻ + Cl", "ωB97M-V": 3.43, "PBE0-D3(BJ)": 3.1, "r²SCAN-D4": 3.07, "B2GP-PLYP-D3(BJ)": 3.22, "CCSD(T)": 3.18}, {"member": "e⁻ + SiCl2(NMe2) → SiCl(NMe2)⁻ + Cl", "ωB97M-V": 2.44, "PBE0-D3(BJ)": 2.51, "r²SCAN-D4": 2.58, "B2GP-PLYP-D3(BJ)": 2.48, "CCSD(T)": 2.41}, {"member": "e⁻ + SiCl2(NMe2)2 → SiCl(NMe2)2⁻ + Cl", "ωB97M-V": 3.28, "PBE0-D3(BJ)": 3.33, "r²SCAN-D4": 3.33, "B2GP-PLYP-D3(BJ)": 3.33, "CCSD(T)": 3.27}], "agreement": {"margin": 0.05, "all methods": {"on_each_member's_sign": {"agree": 3, "disagree": 0}, "on_each_pair's_order": {"agree": 2, "disagree": 1}}, "PBE0-D3(BJ) against ωB97M-V": {"on_each_member's_sign": {"agree": 3, "disagree": 0}, "on_each_pair's_order": {"agree": 2, "disagree": 1}, "mean_difference": -0.07, "mean_absolute_difference_as_percent_of_the_mean_size": 4.9, "mean_absolute_difference_in_changes_between_members_as_percent_of_their_mean_size": 40.4}, "r²SCAN-D4 against ωB97M-V": {"on_each_member's_sign": {"agree": 3, "disagree": 0}, "on_each_pair's_order": {"agree": 2, "disagree": 1}, "mean_difference": -0.0567, "mean_absolute_difference_as_percent_of_the_mean_size": 6.0, "mean_absolute_difference_in_changes_between_members_as_percent_of_their_mean_size": 50.5}, "B2GP-PLYP-D3(BJ) against ωB97M-V": {"on_each_member's_sign": {"agree": 3, "disagree": 0}, "on_each_pair's_order": {"agree": 2, "disagree": 1}, "mean_difference": -0.04, "mean_absolute_difference_as_percent_of_the_mean_size": 3.3, "mean_absolute_difference_in_changes_between_members_as_percent_of_their_mean_size": 26.3}, "CCSD(T) against ωB97M-V": {"on_each_member's_sign": {"agree": 3, "disagree": 0}, "on_each_pair's_order": {"agree": 2, "disagree": 1}, "mean_difference": -0.0967, "mean_absolute_difference_as_percent_of_the_mean_size": 3.2, "mean_absolute_difference_in_changes_between_members_as_percent_of_their_mean_size": 24.2}}}]}